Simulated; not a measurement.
{"formula": "Sc3RuCu2", "space_group": "P4/mmm", "property": "Bader charges", "method": {"name": "r²SCAN, with Bader's analysis of the density", "program": "our DFT code", "known_error": "In our tests on over 100 crystals, our DFT code's and VASP's mean charges of an element differed by 0.01 e in the median, and by about 0.3 e at most, in perchlorates, where our DFT code's match a calculation with all the electrons."}, "notes": ["A Bader charge is not an oxidation state: in a salt it's usually smaller, and in an alloy it also counts how the atoms share the space.", "Our own script averages the atoms' charges, and gives any maximum of the density on a bond between two like atoms of a non-metal or metalloid to those atoms.", "Electrons between the atoms, as in an electride, count as an atom's unless the density has a maximum there."], "values": {"mean_charges_e": {"Sc": 1.49, "Ru": -1.76, "Cu": -1.35}, "mean_basin_volumes_Å3": {"Sc": 11.0, "Ru": 24.0, "Cu": 21.8}}, "structure": {"cell": {"a": 3.221, "c": 9.697}, "sites": [["Sc", "1a", 0, 0, 0], ["Sc", "2g", 0, 0, 0.3409], ["Ru", "1d", 0.5, 0.5, 0.5], ["Cu", "2h", 0.5, 0.5, 0.1687]], "relaxed_in": "r²SCAN", "starting_structure": "a calculated one from the Alexandria database"}, "ground_state": {"method": "r²SCAN", "program": "our DFT code", "energy_above_hull_meV_per_atom": 0, "magnetic_order": "none"}, "run_times": {"this_property": ["Our DFT code, r²SCAN single point with Bader charges (6 atoms, 864 k-points): 14 s on 4 vCPUs (AMD EPYC)."]}}